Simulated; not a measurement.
{"formula": "C10H7FN2O2", "space_group": "P2_1", "property": "band gap", "method": {"name": "HSE06, without phonons or spin–orbit coupling, but for the values that name the coupling", "program": "dft", "known_error": ""}, "notes": ["HSE06's band edges were sought on its k-mesh, at points where the ground state's bands lie at or near their edges, and where its own levels pointed to a narrower gap. So a place that symmetry doesn't fix is usually taken from those bands, and is only rough.", "Coordinates of k are in the reciprocal axes of the conventional cell."], "values": {"band_gap_eV": 3.22, "gap_type": "indirect", "valence_top_at": "near k = (0.22, 0.4, 0)", "conduction_bottom_at": "Γ", "least_direct_gap_eV": 3.3, "least_direct_gap_at": "Γ", "band_gap_with_spin_orbit_eV": 3.22}, "structure": {"cell": {"a": 3.674, "b": 6.184, "c": 18.682, "beta": 92.5}, "sites": [["C", "2a", 0.0241, 0, 0.2231], ["C", "2a", 0.0625, 0.2646, 0.1288], ["C", "2a", 0.0969, 0.6213, 0.9202], ["C", "2a", 0.1281, 0.2072, 0.2011], ["C", "2a", 0.1404, 0.3564, 0.8251], ["C", "2a", 0.1958, 0.4196, 0.8957], ["C", "2a", 0.2882, 0.3668, 0.2491], ["C", "2a", 0.3007, 0.7418, 0.5773], ["C", "2a", 0.415, 0.042, 0.6448], ["C", "2a", 0.441, 0.3496, 0.3159], ["H", "2a", 0.0614, 0.9493, 0.2783], ["H", "2a", 0.1482, 0.665, 0.9758], ["H", "2a", 0.1419, 0.4241, 0.1109], ["H", "2a", 0.1374, 0.0544, 0.5419], ["H", "2a", 0.2311, 0.1989, 0.808], ["H", "2a", 0.2917, 0.5317, 0.2292], ["H", "2a", 0.4993, 0.0145, 0.3497], ["O", "2a", 0.1895, 0.6256, 0.5285], ["O", "2a", 0.4274, 0.2304, 0.6648], ["N", "2a", 0.2634, 0.9647, 0.5818], ["N", "2a", 0.4867, 0.6758, 0.6389], ["F", "2a", 0.3572, 0.2784, 0.9424]], "relaxed_in": "r²SCAN+rVV10", "starting_structure": "a measured one from the Crystallography Open Database"}, "ground_state": {"method": "r²SCAN+rVV10", "program": "dft", "energy_above_hull_meV_per_atom": 236, "band_gap_eV": 2.53, "magnetic_order": "none"}, "notes_on_the_results": {"notes": ["Spin–orbit coupling doesn't change the gap in r²SCAN on this structure, and so is taken not to change HSE06's.", "The remaining notes are on the crystal's structure and ground state.", "Its volume ends 6% smaller than in the measured structure from which it began. The calculation leaves out thermal and zero-point expansion."]}, "run_times": {"this_property": ["HSE06 single point with band energies (44 atoms, 24 k-points, bands at 5 k-points): 43 s on 16 vCPUs (AMD EPYC).", "r²SCAN single point (44 atoms, 20 k-points): 18 s on 4 vCPUs (Intel Xeon).", "r²SCAN single point (44 atoms, 90 k-points): 12 s on 16 vCPUs (AMD EPYC).", "r²SCAN single point with band energies, 2 runs (44 atoms, 20 k-points): 8 s (bands at 15 k-points) and 31 s (bands at 70 k-points) on 16 vCPUs.", "r²SCAN+SOC single point with band energies (44 atoms, 20 k-points, with a search for the band edges over many further k-points): 86 s on 16 vCPUs (AMD EPYC).", "Together these used 49 vCPU-minutes.", "Of these, the runs added for a study of the band edges with spin–orbit coupling (methods run: r²SCAN, r²SCAN+SOC) used 38 vCPU-minutes.", "A calculation may also rest on runs that weren't added for it."]}}